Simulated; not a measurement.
{"property": "XPS core-level shifts at a defect", "host": "bixbyite Sc₂O₃", "formula": "Sc2O3", "space_group": "Ia-3", "defect": "Zr on a site of Sc", "symbol": "Zr_Sc(+1)", "charge": 1, "series": ["Core-level shifts of the host's atoms around a guest on a site of Sc in bixbyite Sc₂O₃"], "method": "Every value is calculated by DFT, and not measured, in the plane-wave PAW program VASP 6.6.1. The cell has 160 sites, on a lattice from r²SCAN in our DFT code, with one mean-value k-point, a cutoff of 410 eV and the PAW files O, Sc_sv and Zr_sv. The start is the lowest state of this charge in an earlier search of many sites, shapes and spins, in r²SCAN and HSE06. Its relaxation is in the meta-GGA r²SCAN, as a closed shell. That state's bonds, charges and core levels are used to choose at most three atoms, within 5.5 Å of the defect. On that structure, r²SCAN, the screened hybrid HSE06 and the GGA PBEsol give each one's binding energy as the difference of two total energies (ΔSCF), without and with a whole core hole. Its electron leaves the cell, the valence electrons relax, and the atoms and the other core electrons are held. The hole has no spin, and there is no spin–orbit coupling. Such an energy holds a constant of the PAW file, so only its shift is given, from a reference in the same supercell. Our own code aligns each cell with the perfect one by its far atoms' core levels, and takes out the potential of a charged defect's images, as Kumagai and Oba's point charges (Phys. Rev. B 89, 195205) in the crystal's calculated static permittivity. Bader charges are from critic2, with the smooth valence density summed in the whole density's basins, so they can differ from all-electron ones. The warm-ups start from neutral atoms' density, which in a charged cell draws a harmless warning from VASP's mixer (BRMIX).", "definitions": "A positive shift is to a higher binding energy. It's that between two peaks of one sample, with one Fermi level, in the limit of few defects. A defect that moves the Fermi level also moves all the peaks together, which isn't counted. A charged defect's own potential is counted, with no screening by free carriers or by a nearby defect of the other sign. The initial-state part is from the Kohn–Sham core level in the ground state, and the screening part is the rest, which is negative where the electrons screen the hole better than at the reference. The final state is the one that an SCF with a closed shell reached, and there are no satellites, widths or intensities. Few atoms lie beside a dilute defect, so a shift doesn't show that its peak could be seen. A small v is a vacancy.", "lab_check": "This method missed its lab check, whose mark was a mean miss of 25%. On 36 shifts of a host's atom with one or two known bonds changed, r²SCAN's mean miss was 0.63 eV, or 56% of the measured shifts' mean size (59% in HSE06 and 52% in PBEsol). Of the 34 that were measured at 0.3 eV or more, it gave 33 the right sign and 1 almost no shift, but it gave the smaller shift of Si–H in silicon the wrong sign. All are lines of O, C, Si, Ge or As, so no metal's line was checked, and none was measured at a lone defect in a bulk crystal. They are of the same bond at a surface, at an interface or in a film, where its strain, screening and charge differ. Our shift was too large in 13 of the 14 where our defect was charged (mostly O–H), and too small in 15 of the 22 where it was neutral. On 6 shifts between two forms of a guest, mostly in heavily doped or implanted samples, r²SCAN's mean miss was 2.55 eV (89%), with every sign right. Most of that miss is from two shifts in SiO₂ between forms of opposite charge, which it made about 2.5 times too large.", "known_error": "In our tests in r²SCAN, a cell about twice as large moved 35 shifts at 16 charged defects by a mean 0.02 eV (1.5% of their mean size) and at most 0.08, and 12 shifts at 6 neutral ones by a mean 0.04 eV (6%) and at most 0.15, at a deep defect in silicon. A cutoff of 600 eV with harder PAW files for the light elements moved 20 shifts by a mean 0.01 eV (0.7%). Like atoms' core levels in the perfect cells differ by up to 0.04 eV, and mostly by under 0.01, so a shift of under 0.1 eV means little. Searching 61 defects again, with three times the random moves, found a lower state at 7 of their 183 stable charges (4%).", "notes": ["Zr's own line isn't given, as this defect is the reference for Zr's other forms in this crystal."], "lines": [{"line": "O 1s", "atom": "O4", "which": "the O whose bonds the defect changes most, or one of several such, which is on or near a site of its own, 2.1 Å from the nearest part of the defect", "neighbours_in_r²SCAN": "1 Zr at 2.08 Å and 3 Sc at 2.12 to 2.20 Å", "Bader_charge_in_r²SCAN_e": -1.37, "against": "the line of O in the perfect crystal", "shift_eV": {"r²SCAN": 0.61, "HSE06": 0.65, "PBEsol": 0.58}, "agreement_between_methods": "The three methods agree on the sign. They span 0.07 eV, or 11% of their mean size.", "parts_in_r²SCAN_eV": {"initial_state": 0.61, "screening": 0.0}, "alignment_and_images_included_in_r²SCAN_eV": 0.27, "reference_sites_in_r²SCAN": [{"neighbours": "4 Sc at 2.08 to 2.16 Å", "Bader_charge_e": -1.38}]}, {"line": "Sc 2p", "atom": "Sc9", "which": "of the Sc at and around the defect, the one with the largest initial-state shift, which is on or near a site of its own, 3.3 Å from the nearest part of the defect", "neighbours_in_r²SCAN": "6 O at 2.08 to 2.16 Å", "Bader_charge_in_r²SCAN_e": 2.08, "against": "the line of Sc on the same kind of site in the perfect crystal", "shift_eV": {"r²SCAN": 0.3, "HSE06": 0.32, "PBEsol": 0.29}, "shift_from_the_mean_line_of_all_its_sites_eV": {"r²SCAN": 0.38, "HSE06": 0.41, "PBEsol": 0.36}, "agreement_between_methods": "The three methods agree on the sign. They span 0.03 eV, or 10% of their mean size.", "parts_in_r²SCAN_eV": {"initial_state": 0.3, "screening": 0.0}, "alignment_and_images_included_in_r²SCAN_eV": 0.26, "reference_sites_in_r²SCAN": [{"is_this_atom's": true, "share": 0.25, "neighbours": "6 O at 2.12 Å", "Bader_charge_e": 2.08, "shift_from_the_mean_eV": 0.07}, {"share": 0.75, "neighbours": "6 O at 2.08 to 2.16 Å", "Bader_charge_e": 2.07, "shift_from_the_mean_eV": -0.02}]}], "structure_in_r²SCAN": {"shape": "One Zr lies on a 6-fold site of Sc, with 6 O at 2.07 to 2.15 Å. The site of Sc that holds Zr is of kind 2 of 2, which has 6 O at 2.08 to 2.16 Å in the perfect crystal.", "largest_force_eV_per_Å": 0.02, "triplet_above_the_closed_shell_at_this_structure_and_k_point_eV": 4.62, "nearest_and_most_shifted_atoms": {"columns": "atom, x, y and z (Å from the defect's middle), Bader charge (e), and initial-state shift (eV; O 1s and Sc 2p) from its own site in the perfect crystal, or for one of the defect's own atoms from its reference", "rows": ["Zr1 0.000 0.000 0.000 +2.61 –", "O2 -1.054 1.522 0.921 -1.38 +0.57", "O3 1.055 1.522 -0.920 -1.38 +0.57", "O4 1.498 -0.690 1.269 -1.37 +0.61", "O5 -1.498 -0.690 -1.269 -1.38 +0.61", "O6 -1.163 -1.149 1.392 -1.38 +0.51", "O7 1.164 -1.148 -1.392 -1.38 +0.51", "Sc8 -2.490 -2.127 0.007 +2.08 +0.30", "Sc9 2.491 -2.127 -0.006 +2.08 +0.30", "Sc10 -0.357 -2.124 -2.486 +2.07 +0.28", "Sc11 0.358 -2.124 2.487 +2.07 +0.28", "Sc12 -2.489 0.367 2.126 +2.07 +0.29", "Sc13 2.490 0.367 -2.126 +2.07 +0.29", "O14 -1.068 -3.377 -0.936 -1.38 +0.22", "O15 1.069 -3.377 0.937 -1.38 +0.22", "Sc16 -2.477 2.841 -0.006 +2.08 +0.23"]}, "primitive_cell_Å": ["4.9169 4.9169 4.9169", "4.9169 -4.9169 -4.9169", "-4.9169 4.9169 -4.9169"], "supercell_matrix": [[1, 2, 1], [-2, -1, -1], [-1, 0, 1]], "nearest_image_Å": 13.9}, "run_times": ["r²SCAN relaxation in VASP, with core levels and a triplet's single point (160 atoms): 628 s on 16 vCPUs (AMD EPYC).", "r²SCAN relaxation of the perfect cell in VASP, with core levels (160 atoms): 527 s on 16 vCPUs (AMD EPYC).", "r²SCAN single point in VASP, and its Bader charges in critic2, 2 runs (160 atoms): 238 to 498 s each on 16 vCPUs (AMD EPYC).", "r²SCAN single points without a core hole and with each, in VASP, from a semilocal warm-up, 3 runs (160 atoms): 602 to 2,308 s each on 16 vCPUs (AMD EPYC).", "HSE06 single point without a core hole, in VASP, from a semilocal warm-up, 2 runs (160 atoms): 1,832 to 2,988 s each on 16 vCPUs (Intel Xeon).", "HSE06 single point with a core hole, in VASP, from a semilocal warm-up, 5 runs (160 atoms): 1,684 to 2,953 s each on 16 vCPUs (AMD EPYC, Intel Xeon).", "PBEsol single points without a core hole and with each, in VASP, from a semilocal warm-up, 3 runs (160 atoms): 610 to 1,525 s each on 16 vCPUs (AMD EPYC).", "PBEsol single point without a core hole, in VASP, from a semilocal warm-up (160 atoms): 157 s on 16 vCPUs (AMD EPYC)."]}